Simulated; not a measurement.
{"title": "Selective deposition: Ru(tmm)(CO)₃ [tricarbonyl(trimethylenemethane)ruthenium] on a layer of the inhibitor EtI [iodoethane] on bare Cu(111)", "layer": {"each_molecule_binds_by": "EtI → C₂H₅* + I*", "molecules_in_the_full_cell": 4, "molecules_per_nm2": 2.7, "note": "The layer is taken as given here, whether or not it would form and last at a process's temperature."}, "notation": "A star marks what is bound to the surface, and an inhibitor's group is written as its formula in square brackets.", "series": [{"series": "Selective deposition: Ru(tmm)(CO)₃ [tricarbonyl(trimethylenemethane)ruthenium] on a layer of EtI [iodoethane] on each surface", "what_changes": "the surface"}, {"series": "Selective deposition: each precursor on a layer of EtI [iodoethane] on bare Cu(111)", "what_changes": "the precursor"}, {"series": "Selective deposition: Ru(tmm)(CO)₃ [tricarbonyl(trimethylenemethane)ruthenium] on a layer of each inhibitor on bare Cu(111)", "what_changes": "the inhibitor"}], "method": {"slab": "The slab was cut from the bulk crystal, with 4 atomic layers. The lowest 2 are held at the bulk's places. Its pattern was then repeated in a wider cell. Learned potentials proposed the layer's packing. For this record DFT relaxed all but the 54 held atoms of the slab's 140 (Cu₁₀₈C₈H₂₀I₄), in a periodic cell of 13.08 by 13.08 Å at 120° (1.48 nm²) that is 27.5 Å high. Those atoms and that height are the full layer's.", "dft": "Plane-wave PAW DFT, with a cutoff of 540 eV (around which the plane waves fade out), a 2×2 mesh of k-points shifted from Γ by 0.5 and 0.5 of a step, Gaussian smearing of 0.2 eV and a dipole correction. Each gas is one molecule in a box, at the same cutoff. Structures were converged on r²SCAN+rVV10's own forces, to 0.05 eV/Å, or at worst 0.1, unless a doubt says otherwise, by our optimiser, in which a learned potential only chooses the next point. Each energy is then a single point with a search for lower electronic states, magnetic ones included. The values in optB88-vdW and rev-vdW-DF2 are such single points on r²SCAN+rVV10's structures, and not those methods' own minima or saddles.", "search": "The structures were proposed by the potential PET-MAD (PET-MAD-S 1.6, learned from r²SCAN without spin), with D3(BJ) added. For binding, the whole precursor was dropped on the layer from up to 32 starts, and the lowest were briefly annealed with the layer. A reaction's own start counts as bound too, unless the potential's way in to it has a hump that would hinder it. A lower start behind such a hump is noted, or listed as a reaction if it binds by over 1.8 eV. Each search's energies count from the lowest, in DFT, of a few forms of the layer alone, among them any lower one that it had itself made. These reactions were searched, unless a note says otherwise: up to three sorts with the face itself, at the roomiest places that the layer leaves, and the likeliest of a few sorts of attack on the inhibitor. For each, the precursor was lowered into the layer from up to 32 starts, held with its bonds half made, and annealed. The lowest structures were climbed to saddles, or scanned along those bonds. Where the top was low, the precursor was also drawn back out by stages, to look for a higher point on its way in. DFT then converged the best path's top and its products, but didn't follow the path between them. A saddle has a negative curvature in DFT along the reacting bonds, and may have soft unstable motions besides. Where none was reached, the top is a structure that springs held, without the springs' energy, which can lie above or below the true saddle. Where the way in has a top too, the values are for the one whose free energy at 500 K is estimated to be higher, and each rate takes whichever is higher by its own method and temperature. A second learned potential also annealed some of the best structures, and its structure is used where DFT found that clearly lower. A lower pose or path, or another reaction altogether, may exist.", "states": "All of these are r²SCAN+rVV10's, unless a key names another method. An atom's number is its place in the cell, and a bonded neighbour is any atom within about 1.3 times the sum of the covalent radii, which at a saddle can be a mere contact. Energies count from the surface before the step, with any arriving gas far away. The dipole is the whole cell's, and is positive where its positive end is on top. The room above a site is the mean distance to the inhibitors' nearest heavy atom from points 1.5, 3 and 4.5 Å above it, each counted up to 6 Å. Positions are those of the precursor and the atoms that hold it, with the vacuum along +z.", "rates": "Rates are by transition-state theory, from each named method's energies on r²SCAN+rVV10's structures, with a value for each temperature. The spread is the range of the methods' logarithms. rev-vdW-DF2 and optB88-vdW are close kin, so their agreement shows little. Gases are ideal, with their translation, rigid rotation, symmetry number and spin. Estimated vibrations come from a rule of ours, which turns a gas's rigid motions into soft vibrations and is fitted to calculated ones, so their prefactors are only typical ones. On 919 calculated states, most of them outside that fit, it misses the free energy's thermal part by 12% on average (about 13-fold in a rate at 280 °C), and by far more with bulky ligands, so it's shifted to match a like calculated state where there is one. For a bulky precursor that is bonded or reacting on an insulator's layer, that shift instead comes from fits of ours to how tightly its structure is held, made on about 4,000 calculated states. With each face left out in turn, they miss those states' thermal part by 5% on average (about threefold in a rate at 250 °C). They're less sure in the most crowded states, and at a top that is no saddle. On a conductor's layer the same fits are used, and are less sure, since they were made on insulators. They're corrected there by half of their mean miss on the clean face, for that precursor or else for others. Every site is taken to cover 0.2 nm², to match the calculated one, to ignore its neighbours and to trap each molecule that strikes it while it's empty. Desorption follows from that by detailed balance. “At once” marks a constant over kT/h, about 10¹³ s⁻¹, where this theory fails and no spread is given. A reaction's rate is how fast an unreacted site is converted for good, if that were its only reaction. A product can fall back until its by-product leaves, or until a further step uses it up, which is assumed to take a second. Only the time that a site spends unreacted is counted, so a rate can exceed that step's. The rate includes the wait for a molecule, so it can't exceed the collisions, and methods that all reach that limit may still differ on the barrier. Tunnelling, other conformers and a weakly bound molecule's free gliding are left out, so the spread isn't the whole error. These are single steps on an ideal face, and not rates of growth."}, "known_errors": ["This method's transition states missed our check against measurements: r²SCAN+rVV10 put 18 of 19, mostly of small molecules on silicon and metals, lower against the gas than experiments do, and was off by 0.38 eV on average (76% of their mean size, or 3.7 decades in a rate at 250 °C), and rev-vdW-DF2 by 0.30 eV (59%). A second check judged r²SCAN+rVV10's mean errors by pass marks that we fixed beforehand. Its measurements are mostly of small molecules, and its desorptions mostly of weakly bound ones, near 200 K. The 55 free-energy barriers to desorption from metals were 22% off, mostly too high, which passes, but is no better than guessing one value for all (rev-vdW-DF2 was 30% off, mostly too low, and misses). Without Au and Ag r²SCAN+rVV10's error is 32%, which would miss. The 31 on bare oxides and graphite were 18% off, which passes (rev-vdW-DF2 was 29% off, and misses). The 20 prefactors of desorption were 1.5 decades off, mostly too high, which only just passes, but is no better than guessing one value for all. The 16 free-energy barriers to a first reaction on metals were 26% off, mostly too low, which misses (rev-vdW-DF2 was 26% off, mostly too low, and misses). The 14 free-energy barriers to a layer's decomposition on metals were 51% off, mostly too high, which misses, and is no better than guessing one value for all (rev-vdW-DF2 was 50% off, and misses). The worst was four times too high, in a perfect layer that left its fragments no free site, and 3 more layers gave no value. The 10 chances that a precursor reacts at a collision were 4.2 decades off, too high in 8, which misses, and is no better than guessing one value for all (rev-vdW-DF2 was 4.0 decades off, too high in 8, and misses). About half of those references are our estimates from the dose that saturates a face, whereas the calculation is for its best site. The 12 chances that H₂ or CH₄ reacts at a collision with a metal were 1.6 decades off, too high in 12, which passes (rev-vdW-DF2 was 1.0 decades off, too high in 10, and passes). The 43 full layers' densities were 27% off, which misses. On metals the outcome was right for 42 of 43 molecules that react on heating, and 18 of 27 that leave whole, which misses. Another 5 of its slowest cases hadn't ended. No rate was checked for a precursor of Mo, Ru or Hf, on a native oxide, or for any precursor on a layer.", "The layer is one packing in a small periodic cell, on an ideal slab, and a missing molecule repeats in every cell. A real layer has a range of gaps, and boundaries and dirt, and can spread aside to make room. A co-reactant can also change it, as by hydrolysing a silane's remaining ligands. So these numbers don't say whether a real film grows. No barrier in a layer has been checked against a measurement.", "Forty cases on layers were searched again, from another seed and with twice the effort. In r²SCAN+rVV10, 76 bound states moved by 0.06 eV on average (5% of the binding), and three were lower by 0.2 to 0.9 eV. 126 reactions' tops moved by 0.15 eV (13% of their mean distance from the gas's level): 12 were lower by 0.2 to 1.3 eV, and 14 higher by 0.2 to 1.0. So the fastest rate at 250 °C moved over a hundredfold on 17 of 75 faces. Both searches share their potentials and their rules for sites, and can miss the same path.", "Outside the rates, energies are electronic ones, extrapolated to no smearing, with no zero-point, thermal or entropy terms and no spin–orbit coupling. They hold for this slab and coverage, and the slab's size wasn't varied for this case.", "These are calculated steps on ideal slabs, and no forecast of whether or where a film grows, even where the methods agree. A rule that we built on such steps called 22 of 50 published cases of selective deposition rightly (44%), where always saying “no selectivity” gets 25."], "on_the_full_layer": {"the_layer_alone": {"room_above_the_roomiest_site_Å": 2.9, "work_function_eV": 4.16, "dipole_e_Å": 0.64}, "binding": {"value": {"quantity": "adsorption energy of the whole precursor, which is negative where it binds", "eV": {"r²SCAN+rVV10": -0.47, "optB88-vdW": -0.53, "rev-vdW-DF2": -0.36}, "agreement": "The slab's 3 methods with dispersion agree on the sign, and span 0.17 eV, or 36% of r²SCAN+rVV10's value."}, "held_by": "no bond or hydrogen bond, going by distances", "shortest_distances_Å": {"its O to an inhibitor's I": 3.69}, "height_of_its_Ru_above_the_undisturbed_layer's_highest_heavy_atom_Å": 3.4, "bader_charge_of_the_bound_molecule_e": -0.02}, "reactions": [{"sort": "scission of its Ru–CO bond", "equation": "Ru(tmm)(CO)₃ → Ru(tmm)(CO)₂* + CO*"}, {"sort": "scission of its Ru–tmm bond", "equation": "Ru(tmm)(CO)₃ → Ru(CO)₃* + tmm*", "outcome": "Its products didn't keep their bonds as DFT relaxed them."}], "not_searched": ["No attack on the inhibitor was searched, since none of the usual sorts suits it and this precursor.", "The clean face's reaction Ru(tmm)(CO)₃ → C₇H₅O₃Ru* + H*, by C–H scission wasn't searched here."], "rates": {"celsius": [150, 250, 350], "gas_pressure_Pa": 10, "log10_collisions_with_a_site_per_second": [4.2, 4.2, 4.1], "the_whole_molecule": {"vibrations": "estimated", "entropy_of_adsorption_J_per_mol_K_at_250_C_and_1_bar": -184, "desorption": {"log10_rate_constant_per_second": {"r²SCAN+rVV10": ["at once", "at once", "at once"], "rev-vdW-DF2": ["at once", "at once", "at once"], "optB88-vdW": [12.5, "at once", "at once"]}}, "log10_share_of_sites_taken_if_it_did_not_react": {"r²SCAN+rVV10": [-9.1, -10.0, -10.6], "rev-vdW-DF2": [-10.4, -11.0, -11.4], "optB88-vdW": [-8.3, -9.3, -10.0], "spread": [2.1, 1.7, 1.4]}}, "reactions": [{"equation": "Ru(tmm)(CO)₃ → Ru(tmm)(CO)₂* + CO*"}]}}, "on_the_layer_with_one_molecule_missing": {"the_layer_alone": {"room_above_the_roomiest_site_Å": 4.1, "work_function_eV": 4.23, "dipole_e_Å": 0.59}, "binding": {"value": {"quantity": "adsorption energy of the whole precursor, which is negative where it binds", "eV": {"r²SCAN+rVV10": -0.78, "optB88-vdW": -0.84, "rev-vdW-DF2": -0.62}, "agreement": "The slab's 3 methods with dispersion agree on the sign, and span 0.22 eV, or 28% of r²SCAN+rVV10's value."}, "held_by": "no bond or hydrogen bond, going by distances", "shortest_distances_Å": {"its C to the face's Cu": 3.01}, "height_of_its_Ru_above_the_undisturbed_layer's_highest_heavy_atom_Å": 2.1, "bader_charge_of_the_bound_molecule_e": -0.04}, "reactions": [{"sort": "scission of its Ru–CO bond", "equation": "Ru(tmm)(CO)₃ → Ru(tmm)(CO)₂* + CO*"}], "not_searched": ["No further reaction was searched, since in the learned potential the precursor reacts freely with the face itself."], "rates": {"celsius": [150, 250, 350], "gas_pressure_Pa": 10, "log10_collisions_with_a_site_per_second": [4.2, 4.2, 4.1], "the_whole_molecule": {"vibrations": "estimated", "entropy_of_adsorption_J_per_mol_K_at_250_C_and_1_bar": -184, "desorption": {"log10_prefactor_per_second_at_250_C": 17.6, "arrhenius_activation_energy_eV_at_250_C": {"r²SCAN+rVV10": 0.67, "rev-vdW-DF2": 0.51, "optB88-vdW": 0.72}, "log10_rate_constant_per_second": {"r²SCAN+rVV10": [9.6, 11.1, 12.1], "rev-vdW-DF2": [11.5, 12.6, "at once"], "optB88-vdW": [8.9, 10.6, 11.7], "spread": [2.6, 2.0, null]}}, "log10_share_of_sites_taken_if_it_did_not_react": {"r²SCAN+rVV10": [-5.3, -6.9, -8.0], "rev-vdW-DF2": [-7.2, -8.5, -9.3], "optB88-vdW": [-4.7, -6.4, -7.5], "spread": [2.5, 2.1, 1.8]}}, "reactions": [{"equation": "Ru(tmm)(CO)₃ → Ru(tmm)(CO)₂* + CO*"}]}}, "run_times": ["annealing of the layer with the learned potential PET-MAD and D3(BJ), 2 runs (132 to 140 atoms): 323 to 472 s each on 16 vCPUs (AMD EPYC).", "search for the precursor's poses on the layer with the learned potential PET-MAD and D3(BJ), 2 runs (149 to 157 atoms): 675 to 742 s each on 16 vCPUs (AMD EPYC, Intel Xeon).", "search for the precursor's reaction in the layer with the learned potential PET-MAD and D3(BJ), 3 runs (149 to 157 atoms): 1,866 to 3,225 s each on 16 vCPUs (AMD EPYC, Intel Xeon).", "r²SCAN+rVV10 relaxation of a molecule in the DFT code, with the learned potential PET-MAD choosing the steps (17 atoms): 42 s on 8 vCPUs (AMD EPYC).", "r²SCAN+rVV10 single point of a molecule in the DFT code, with a search for lower electronic states (17 atoms): 45 s on 8 vCPUs (AMD EPYC).", "r²SCAN+rVV10 relaxation, with the learned potential PET-MAD choosing the steps, 14 runs (132 to 157 atoms): 60 to 807 s each on 16 vCPUs (AMD EPYC, Intel Xeon).", "anneals by molecular dynamics, and relaxations with a learned potential, and not DFT, 6 runs (149 to 157 atoms): 69 to 231 s each on one shared H100.", "a run of the DFT code that needed more memory, 8 runs (157 atoms): 860 to 1,739 s each on 16 vCPUs (AMD EPYC, Intel Xeon).", "r²SCAN+rVV10 single point, with a search for lower electronic states, 2 runs (157 atoms): 928 to 932 s each on 32 vCPUs (AMD EPYC).", "r²SCAN+rVV10 single point, with a search for lower electronic states, 6 runs (132 to 157 atoms): 1,483 to 2,934 s each on 16 vCPUs (AMD EPYC, Intel Xeon).", "r²SCAN+rVV10 search for a saddle in the DFT code, with the learned potential PET-MAD choosing the steps, 3 runs (149 to 157 atoms): 439 to 11,468 s each on 16 vCPUs (AMD EPYC, Intel Xeon).", "rev-vdW-DF2 single point, with a search for lower electronic states, 5 runs (132 to 149 atoms): 544 to 957 s each on 16 vCPUs (AMD EPYC).", "optB88-vdW single point, with a search for lower electronic states, 5 runs (132 to 149 atoms): 511 to 1,435 s each on 16 vCPUs (AMD EPYC, Intel Xeon).", "rev-vdW-DF2 single point of a molecule in the DFT code, with a search for lower electronic states (17 atoms): 36 s on 8 vCPUs (AMD EPYC).", "optB88-vdW single point of a molecule in the DFT code, with a search for lower electronic states (17 atoms): 38 s on 8 vCPUs (AMD EPYC).", "rev-vdW-DF2 single point, with a search for lower electronic states, 3 runs (157 atoms): 472 to 1,751 s each on 32 vCPUs (AMD EPYC, Intel Xeon).", "optB88-vdW single point, with a search for lower electronic states, 3 runs (157 atoms): 1,008 to 1,456 s each on 32 vCPUs (Intel Xeon)."]}